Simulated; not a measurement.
{"formula": "ZrCuAl", "space_group": "Imm2", "property": "relaxed structure and formation energy", "method": {"name": "r²SCAN", "program": "dft", "known_error": "On alloys and other crystals with few anions or none in our tests, it missed measured formation enthalpies by 0.05 eV per atom and volumes by 1.5% on average. Its competing phases and elements may have used any of our builds. Put on one zero, their energies agreed within 0.13 meV per atom in nine of ten, but about one magnetic run in fifty ended in another state."}, "notes": ["A learned potential took the relaxation's first steps, and DFT finished it. No distortion of lower symmetry was looked for, except any that an order of spins or orbitals brings, so the crystal may be unstable against one.", "The hull is built from a list of measured and predicted phases of these elements, in the same method. Most of those were relaxed by a learned potential and then loosely by DFT, which in a few left the potential's cell as it was.", "In our tests the cohesive energies of 22 transition metals missed by 0.4 eV per atom on average, and a compound carries its elements' errors in proportion.", "The states at the Fermi level are averaged over about 0.1 eV.", "A label such as Zr1 counts that element's sites, in the structure's order.", "The formation energy is relative to ω-Zr (lower in r²SCAN than its usual form), fcc Cu and fcc Al."], "values": {"formation_energy_eV_per_atom": -0.427, "energy_above_hull_meV_per_atom": 48, "cohesive_energy_eV_per_atom": 4.82, "band_gap_eV": 0.0, "states_at_fermi_level_per_eV_per_atom": 0.57, "unenhanced_sommerfeld_coefficient_mJ_per_K2_per_mol_of_atoms": 1.35, "density_g_per_cm3": 6.0, "volume_Å3_per_atom": 16.76, "magnetic_order": "none", "dimensions_of_bonding": 3, "is_polar": true, "nearest_neighbours_Å": {"Cu–Al": 2.44, "Zr–Cu": 2.88, "Zr–Al": 2.9}, "neighbours": {"Zr1": "6 Al (2 at 2.90 and 4 at 2.92 Å), 6 Cu (2 at 2.93 and 4 at 3.02 Å) and 2 Zr at 3.27 Å", "Zr2": "6 Cu (4 at 2.88 and 2 at 2.95 Å), 6 Al (4 at 2.94 and 2 at 3.01 Å) and 2 Zr at 3.27 Å", "Cu": "3 Al (2 at 2.44 and 1 at 2.46 Å), 1 Cu at 2.77 Å and 6 Zr at 2.88 to 3.02 Å", "Al": "3 Cu (2 at 2.44 and 1 at 2.46 Å), 6 Zr at 2.90 to 3.01 Å and 1 Al at 2.99 Å"}, "lowest_mixture_of_other_formulas": [{"formula": "Zr6Cu16Al7", "space_group": "Fm-3m", "share_of_atoms": 0.562, "formation_energy_eV_per_atom": -0.39, "structure_is_from": "the Materials Project"}, {"formula": "Zr4Al3", "space_group": "P6/mmm", "share_of_atoms": 0.298, "formation_energy_eV_per_atom": -0.512, "structure_is_from": "the Materials Project"}, {"formula": "Zr2CuAl3", "space_group": "R-3m", "share_of_atoms": 0.14, "formation_energy_eV_per_atom": -0.569, "structure_is_by_analogy": true}], "energy_above_that_mixture_meV_per_atom": 24}, "structure": {"cell": {"a": 4.218, "b": 6.507, "c": 7.328}, "sites": [["Zr", "2a", 0, 0, 0], ["Zr", "2b", 0, 0.5, 0.0422], ["Cu", "4d", 0, 0.2126, 0.353], ["Al", "4d", 0, 0.2702, 0.6853]], "relaxed_in": "r²SCAN", "before_relaxation": {"source": "a calculated one from the Alexandria database", "space_group": "Imm2", "cell": {"a": 4.256, "b": 6.504, "c": 7.392}, "sites": [["Zr", "2a", 0, 0, 0], ["Zr", "2b", 0, 0.5, 0.0386], ["Cu", "4d", 0, 0.2167, 0.3518], ["Al", "4d", 0, 0.2687, 0.6841]]}}, "notes_on_the_results": {"notes": ["The crystal lies 48 meV per atom above another structure of this formula, one from Alexandria in space group P-62m. That structure has a formation energy of −0.475 eV per atom and 16.5 Å³ per atom, and is listed with 9 atoms in its primitive cell. On its own mesh of k-points, that structure's gap is zero in r²SCAN.", "No lower state came from starting with parallel or opposed spins. The first, coarse run had moments, which died in the relaxation."]}, "run_times": {"relaxation_and_ground_state": ["The learned potential PET-MAD, first guess at the structure, which DFT may not use (6 atoms): 14 s on 4 vCPUs (AMD EPYC).", "r²SCAN single point, 9 runs: from 12 s (6 atoms, 360 k-points, light settings) to 75 s (12 atoms, 180 k-points, spin-polarised, light settings) on 4 vCPUs (Intel Xeon), summing to 5.2 min.", "r²SCAN single point, 2 runs (12 atoms, 180 k-points, spin-polarised, light settings): 16 to 26 s each on 16 vCPUs.", "r²SCAN relaxation, 2 runs (6 atoms, 360 k-points, spin-polarised, 7 steps): 20 to 22 s each on 16 vCPUs (Intel Xeon).", "r²SCAN single point with band energies (6 atoms, 500 k-points, bands at 356 k-points): 9 s on 16 vCPUs (Intel Xeon).", "Together these used 47 vCPU-minutes."]}}